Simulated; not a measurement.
{"formula": "La2PdAl4Ge2", "space_group": "I4/mmm", "property": "orbital make-up of the electronic states", "method": {"name": "r²SCAN, with Löwdin's projections of the states", "program": "our DFT code", "known_error": "In our tests on 61 crystals, our DFT code and VASP agreed within 0.05 eV on a centre and 1 point on a share nine times in ten, but another choice of orbitals often changes a share by 10 to 60% of itself, and typically moves a centre by 0.1 eV, or by 0.3 for an early metal's d and 0.7 for a metal's p."}, "notes": ["Our DFT code projects the states on free atoms' orbitals, made orthogonal by Löwdin's method, and our own script averages over energy, so counts and shares are approximate.", "A shell's centre is the mean energy of the middle 80% of its filled states, over all its element's atoms, and its marks are the means around their 10% and 90% points. Its count includes its share of the bonds, so a formally empty shell has one too.", "Energies are from the Fermi level, and states are counted down to −12 eV, or −17 for La 5d, Al 3p, Ge 4s and Ge 4p. A shell may have gaps between its marks, so its centre is a mean and needn't be a level. Weight in a distant band can pull a mark far out, and the centre too.", "Densities of states are of both spins, and are converged to about 5%, except beside narrow peaks and in dips. Those at the Fermi level are averaged over about 0.1 eV, so beside a steep edge they take in its tail.", "The rest of the states lies in shells that aren't named, such as most elements' outer s, or in no orbital, as between the atoms. Most metals' empty p shells aren't projected on, so their neighbours' counts and shares take in part of that weight.", "The d shell of La is wide enough to take in part of the neighbours' states, so its weight in the filled states and at the Fermi level can be too high.", "The f shell of La is empty in the free atom, so its count is mixed in from other states, and its weight in the filled states and at the Fermi level depends much on the projection."], "values": {"filled_shells": {"La 5d": {"electrons_per_atom": 2.4, "centre_eV": -2.33, "lower_mark_eV": -7.1, "upper_mark_eV": -0.2}, "La 4f": {"electrons_per_atom": 0.2, "centre_eV": -1.78, "lower_mark_eV": -5.2, "upper_mark_eV": -0.1}, "Pd 4d": {"electrons_per_atom": 9.3, "centre_eV": -4.91, "lower_mark_eV": -6.1, "upper_mark_eV": -3.3}, "Al 3p": {"electrons_per_atom": 1.9, "centre_eV": -3.91, "lower_mark_eV": -8.6, "upper_mark_eV": -1.2}, "Ge 4s": {"electrons_per_atom": 1.3, "centre_eV": -8.57, "lower_mark_eV": -9.9, "upper_mark_eV": -5.0}, "Ge 4p": {"electrons_per_atom": 2.8, "centre_eV": -2.76, "lower_mark_eV": -5.5, "upper_mark_eV": -1.0}}, "states_at_the_fermi_level_per_eV_per_atom": 0.46, "mean_states_per_eV_per_atom_in_ranges_from_the_fermi_level": {"−1.5 to 0 eV": 0.32, "−0.3 to 0 eV": 0.56, "0 to 0.3 eV": 0.43, "0 to 1.5 eV": 0.47}, "shares_at_the_fermi_level_percent": {"La 5d": 41, "Ge 4p": 17, "Al 3p": 17, "La 4f": 7, "Pd 4d": 3, "Ge 4s": 1, "the rest": 14}, "states_at_the_fermi_level_per_eV_per_atom_of_its_element": {"La 5d": 0.85, "La 4f": 0.15, "Pd 4d": 0.12, "Al 3p": 0.17, "Ge 4s": 0.02, "Ge 4p": 0.35}}, "structure": {"cell": {"a": 4.34, "c": 20.093}, "sites": [["La", "4e", 0, 0, 0.1841], ["Pd", "2a", 0, 0, 0], ["Al", "8g", 0, 0.5, 0.0674], ["Ge", "4e", 0, 0, 0.3443]], "relaxed_in": "r²SCAN", "starting_structure": "a calculated one, made by putting other elements into a structure from the Materials Project or the Crystallography Open Database and relaxing it with the learned potential PET-OMat"}, "ground_state": {"method": "r²SCAN", "program": "our DFT code", "energy_above_hull_meV_per_atom": 36, "magnetic_order": "none"}, "notes_on_the_results": {"notes": ["Within 1.5 eV of the Fermi level the density of states, per eV and atom and averaged over about 0.1 eV, is highest (0.78) at +1.15 eV. Within 1.5 eV of the Fermi level it is lowest (0.15) at −0.60 eV."]}, "run_times": {"this_property": ["Our DFT code, r²SCAN single point with density of states (9 atoms, 9×9×9 k-mesh, 16×16×16 k-mesh for the density of states): 25 s on 16 vCPUs (AMD EPYC)."]}}